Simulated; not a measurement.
{"formula": "Ca4Ag3Bi", "space_group": "R-3m", "property": "surface energy and work function", "of": {"face": "(1 0 -1 1)", "terminations": ["Ca, with Ag at 0.54 Å beneath it as cut", "Ag, with Ca at 0.49 Å beneath it as cut"]}, "method": {"name": "r²SCAN on a slab", "program": "dft", "known_error": "In our r²SCAN tests, work functions were 0.2 eV too low on average and up to 0.7 (37 faces of 16 crystals), and five elements' mean surface energies within 21% of measurement; compounds' are untested."}, "notes": ["The surface stress is rough: in our test on one face of a metal, it went from 0.8 to 1.9 N/m with the mesh and the thickness.", "The cut breaks 16.6 Ca–Ag (3.11 to 3.31 Å), 8.3 Ca–Ca (3.71 to 3.92 Å), 6.2 Ag–Ag (3.56 Å) and 6.2 Ca–Bi (3.26 Å) bonds per nm², besides 2.1 Ca–Ag (3.91 Å) contacts, for the two new faces together.", "The slab's two sides differ, so its energy and stress are their means, and any pair of numbers is in the order of the terminations.", "The slab is bare and stoichiometric. A learned potential (PET-OMat) chose its cut and starting positions, from which r²SCAN relaxed it, with its middle held. A reconstruction may have been missed, and no other thickness was tried.", "The values leave out spin–orbit coupling."], "caution": "Some of these results are doubtful; see the notes after them.", "structure": {"cell": {"a": 5.207, "c": 27.351}, "sites": [["Ca", "6c", 0, 0, 0.1205], ["Ca", "6c", 0, 0, 0.3742], ["Ag", "3a", 0, 0, 0], ["Ag", "6c", 0, 0, 0.2634], ["Bi", "3b", 0, 0, 0.5]], "relaxed_in": "r²SCAN", "starting_structure": "a calculated one from the Alexandria database", "slab": {"atoms": 24, "thickness_A": 13.3, "surface_cell": {"a": 5.21, "b": 9.6, "gamma": 105.7}}}, "values": {"mean_surface_energy_J_per_m2": 0.77, "work_function_eV": [2.98, 3.28], "mean_tensile_surface_stress_averaged_over_directions_N_per_m": 0.5, "outer_atoms_move_out_from_slab_middle_A": [{"Ca": -0.08}, {"Ag": -0.29}]}, "ground_state": {"method": "r²SCAN", "program": "dft", "energy_above_hull_meV_per_atom": 65, "magnetic_order": "none"}, "notes_on_the_results": {"notes": ["Another cut of this face gives 0.77 J/m², as the mean of its two sides.", "Another cut of this face, which the learned potential puts about as low or lower, wasn't calculated to the end or failed a check."]}, "run_times": {"this_property": ["The learned potential PET-OMat, first guess at the structure, which DFT may not use (8 atoms): 8 s on 4 vCPUs (AMD EPYC).", "The learned potential PET-OMat, screening and relaxations of candidate slabs, 3 runs (at most 112 atoms): from 32 s (1 face) to 2.5 min (14 faces) on 16 vCPUs (AMD EPYC), summing to 3.6 min.", "r²SCAN relaxation in a fixed cell, 6 runs (cell with vacuum): from 10 s (16 atoms, 49 k-points, 5 steps) to 2.0 min (48 atoms, 16 k-points, 11 steps) on 16 vCPUs (AMD EPYC), summing to 4.9 min.", "r²SCAN single point, 11 runs: from 10 s (16 atoms, 121 k-points, cell with vacuum) to 67 s (48 atoms, 36 k-points, cell with vacuum) on 16 vCPUs (AMD EPYC), summing to 6.6 min.", "Together these used 4.0 vCPU-hours.", "These runs were for 6 cuts of its faces together."]}}